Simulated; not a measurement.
{"guest": "N", "face": "Ta(110)", "about": "N on the face and between the atoms under it. That bears on whether it gathers at the face of a growing film of Ta, or is buried in it.", "coverage": "1 N atom in the cell, or 1.6 on each nm²", "method": "Plane-wave PAW DFT in VASP 6.6.1, with its usual datasets at 450 eV. rev-vdW-DF2 made the structures, from the proposals of the learned potential PET-MAD. RPBE, BEEF-vdW and r²SCAN+rVV10 are single points on those, with all lengths scaled to each one's own lattice. The face is an ideal one, in a small cell with no other defect, and energies are electronic unless they say otherwise. The slab is Ta48, 11.6 Å thick with its lowest 16 atoms held, in a cell of 0.62 nm² by 25.2 Å. Its k-mesh is 3×3 for structures and 4×4 shifted for energies, which are extrapolated from a Gaussian smearing of 0.2 eV, and have a dipole correction. The slab's runs have no spin, and each state was tested for a magnet from one start in rev-vdW-DF2. Against rev-vdW-DF2's, lengths are +1.2% in RPBE, +0.7% in BEEF-vdW, +0.1% in r²SCAN+rVV10. A depth is measured from the surface that a ball of radius 4 Å traces as it rolls over the film's nuclei. An atom is on the face where that is negative, shallow down to 2.15 Å, and deep from there to 4.3 Å.", "search": "PET-MAD relaxed 64 starts of the atom, on the face and under it, and found 6 minima that leave the other atoms on their sites. DFT relaxed the lowest few of each zone. A zone's state is the lowest that ended there. Any structure in which whole planes of the film had slid was set aside, even if lower, since these values are for the unfaulted film. PET-MAD then tried 7 bands between near minima, and 48 pushes of the atom. A top is the highest saddle that DFT converged on the lowest route that was found between two states, and was followed down on both sides. A route may begin at any site on the face whose depth is less than −0.8 Å, since moves along the face are taken to be easier. A lower state or route may exist, and a hop this near the face needn't have the bulk's barrier.", "known_errors": ["Our check against measurements, mostly quoted ones, had only lone atoms in pure metals, with no halogen and only two on a lattice site. It added the interstitials' zero-point energies. For the deepest H's energy against the enthalpy of solution in the bulk, in 14 cases (H), rev-vdW-DF2 was off by a mean 0.11 eV (24% of their mean size), and by 21% in the changes between them, which met our mark. The first figure is 42% in RPBE, 52% in BEEF-vdW and 23% in r²SCAN+rVV10. For the face's state against the deepest, beside the enthalpy of segregation, in 15 cases (C, S, Si and H), rev-vdW-DF2 was off by a mean 0.29 eV (23% of their mean size), and by 56% in the changes between them, which missed our mark. The first figure is 25% in RPBE, 25% in BEEF-vdW and 30% in r²SCAN+rVV10. Those on a lattice site were off by 0.70 eV (50%) and 0.75 eV (79%), against measurements that we had marked beforehand as weak.", "For the barriers against measured ones, most of which are of diffusion in the bulk and were set beside the inner hop's, in 15 cases (C, H, N and O), rev-vdW-DF2 was off by a mean 0.24 eV (18% of their mean size), and by 34% in the changes between them, which missed our mark. The first figure is 17% in RPBE, 19% in BEEF-vdW and 19% in r²SCAN+rVV10.", "In random samples, the differences between a case's states and tops moved by a mean 0.01 eV (1% of their mean size) and at most 0.10 eV, in 174 cases, with two more k-points each way in rev-vdW-DF2. Lone atoms' formation energies then moved by a mean 0.01 eV (1% of their mean size) and at most 0.14 eV, in 171 cases. The Bader charges' grid wasn't tested.", "Our DFT code, a second code with its own datasets, differed on the energies between states and tops by a mean 0.02 eV (1% of their mean size) and at most 0.14 eV, in 122 cases, and in r²SCAN+rVV10 by a mean 0.02 eV (1% of their mean size) and at most 0.15 eV, in 122 cases. It didn't repeat the formation energies.", "On lattice sites, a larger slab moved those differences in rev-vdW-DF2 by a mean 0.11 eV (13% of their mean size) and at most 0.53 eV, in 18 cases, and the formation energies by a mean 0.09 eV (5% of their mean size) and at most 0.59 eV, in 20 cases.", "Between the atoms, a larger slab moved those differences in rev-vdW-DF2 by a mean 0.08 eV (4% of their mean size) and at most 0.37 eV, in 9 cases, and the formation energies by a mean 0.05 eV (4% of their mean size) and at most 0.20 eV, in 9 cases.", "With three times the starts, on the same potential, 1 of 119 states and 1 of 15 tops were new or over 0.05 eV lower."], "states": {"on the face": {"formation_energy_eV": {"from": "NH3 less 3/2 H2, in the gas", "rev-vdW-DF2": -2.11, "RPBE": -1.72, "BEEF-vdW": -1.94, "r²SCAN+rVV10": -2.33, "range": "0.61 eV, 30% of their mean size", "signs": "agree"}, "in_rev-vdW-DF2": {"depth_Å": -0.73, "height_over_the_clean_face's_outermost_atoms_Å": 0.27, "nearest_neighbours_Å": {"Ta": [2.02, 2.02, 2.22, 2.22]}, "bader_charge_e": -1.58, "largest_move_of_a_film_atom_Å": 0.36, "strain_energy_of_the_film_without_its_guests_on_the_structures_mesh_eV": 0.6, "wavenumbers_cm-1": "289 447 743", "it_and_its_neighbours_Å": "N 0.00 0.00 0.27; Ta 1.64 -1.16 0.06; Ta -1.64 1.16 0.06; Ta 1.27 1.79 -0.03; Ta -1.27 -1.80 -0.03"}}, "shallow": {"formation_energy_eV": {"from": "NH3 less 3/2 H2, in the gas", "rev-vdW-DF2": -1.51, "RPBE": -0.97, "BEEF-vdW": -1.21, "r²SCAN+rVV10": -1.69, "range": "0.72 eV, 54% of their mean size", "signs": "agree"}, "energy_over_that_on_the_face_eV": {"rev-vdW-DF2": 0.6, "RPBE": 0.75, "BEEF-vdW": 0.73, "r²SCAN+rVV10": 0.64, "range": "0.15 eV, 22% of their mean size", "signs": "agree"}, "in_rev-vdW-DF2": {"depth_Å": 0.75, "height_over_the_clean_face's_outermost_atoms_Å": -0.99, "nearest_neighbours_Å": {"Ta": [2.0, 2.07, 2.2, 2.2, 2.23, 2.23]}, "bader_charge_e": -1.69, "largest_move_of_a_film_atom_Å": 0.58, "strain_energy_of_the_film_without_its_guests_on_the_structures_mesh_eV": 1.03, "wavenumbers_cm-1": "472 494 720", "it_and_its_neighbours_Å": "N 0.00 0.00 -0.99; Ta 0.81 1.14 0.45; Ta -0.84 -1.19 -2.46; Ta 0.58 -1.89 -0.04; Ta -1.98 -0.08 -0.04; Ta -0.68 1.78 -2.14; Ta 1.91 -0.04 -2.14"}}, "deep": {"formation_energy_eV": {"from": "NH3 less 3/2 H2, in the gas", "rev-vdW-DF2": -1.88, "RPBE": -1.31, "BEEF-vdW": -1.56, "r²SCAN+rVV10": -2.02, "range": "0.71 eV, 42% of their mean size", "signs": "agree"}, "energy_over_that_on_the_face_eV": {"rev-vdW-DF2": 0.23, "RPBE": 0.42, "BEEF-vdW": 0.38, "r²SCAN+rVV10": 0.31, "range": "0.19 eV, 57% of their mean size", "signs": "agree"}, "in_rev-vdW-DF2": {"depth_Å": 3.14, "height_over_the_clean_face's_outermost_atoms_Å": -3.38, "nearest_neighbours_Å": {"Ta": [2.03, 2.03, 2.22, 2.22, 2.24, 2.24]}, "bader_charge_e": -1.69, "largest_move_of_a_film_atom_Å": 0.47, "strain_energy_of_the_film_without_its_guests_on_the_structures_mesh_eV": 0.99, "wavenumbers_cm-1": "476 490 758", "it_and_its_neighbours_Å": "N 0.00 0.00 -3.38; Ta 0.84 1.19 -4.79; Ta -0.82 -1.16 -1.93; Ta -1.91 0.02 -4.50; Ta 0.66 -1.80 -4.50; Ta -0.66 1.81 -2.23; Ta 1.92 -0.02 -2.23"}}}, "barriers": {"rates": "By transition-state theory for one atom, at kT/h over the highest in free energy of the top and the two states, with no tunnelling or count of equivalent paths. Only that atom vibrates, harmonically and as in rev-vdW-DF2, with modes under 50 cm⁻¹ raised to that. At a top it has the two modes across its own motion.", "°C": [200, 300, 400], "from the face to the shallow state": {"route": "PET-MAD's route has 1 saddle.", "inward": {"barrier_eV": {"rev-vdW-DF2": 1.43, "RPBE": 1.45, "BEEF-vdW": 1.45, "r²SCAN+rVV10": 1.5, "range": "0.07 eV, 5% of their mean size"}, "rev-vdW-DF2_zero_point_change_to_the_top_eV": -0.02, "rev-vdW-DF2_prefactor_at_300_°C_per_s": "6.3e+12", "log10_rate_constant_per_s": {"rev-vdW-DF2": [-2.2, 0.4, 2.3], "RPBE": [-2.5, 0.2, 2.1], "BEEF-vdW": [-2.4, 0.2, 2.1], "r²SCAN+rVV10": [-3.0, -0.2, 1.8], "range": [0.8, 0.6, 0.5]}}, "outward": {"barrier_eV": {"rev-vdW-DF2": 0.83, "RPBE": 0.7, "BEEF-vdW": 0.72, "r²SCAN+rVV10": 0.86, "range": "0.16 eV, 21% of their mean size"}, "rev-vdW-DF2_zero_point_change_to_the_top_eV": -0.03, "rev-vdW-DF2_prefactor_at_300_°C_per_s": "8.9e+12", "log10_rate_constant_per_s": {"rev-vdW-DF2": [4.5, 6.0, 7.0], "RPBE": [5.8, 7.1, 8.0], "BEEF-vdW": [5.6, 6.9, 7.9], "r²SCAN+rVV10": [4.1, 5.7, 6.8], "range": [1.7, 1.4, 1.2]}}, "top_in_rev-vdW-DF2": {"depth_Å": -0.14, "height_over_the_clean_face's_outermost_atoms_Å": -0.29, "nearest_neighbours_Å": {"Ta": [1.95, 1.96, 2.09, 2.23]}, "bader_charge_e": -1.53, "largest_move_of_a_film_atom_Å": 0.45, "strain_energy_of_the_film_without_its_guests_on_the_structures_mesh_eV": 0.92, "wavenumbers_cm-1": "449 688", "it_and_its_neighbours_Å": "N 0.00 0.00 -0.29; Ta 1.39 1.32 0.09; Ta -1.93 -0.04 0.07; Ta 0.91 -1.85 0.04; Ta -0.36 -0.86 -2.31"}, "minima_on_its_two_sides_in_rev-vdW-DF2": {"outer": {"is": "on the face", "depth_Å": -0.71, "eV_against_the_top_on_the_structures_mesh": -1.5}, "inner": {"is": "shallow", "depth_Å": 0.75, "eV_against_the_top_on_the_structures_mesh": -0.87}}}, "from the shallow state to the deep state": {"route": "PET-MAD's route has 2 saddles, of which DFT tried the highest 2.", "inward": {"barrier_eV": {"rev-vdW-DF2": 1.58, "RPBE": 1.52, "BEEF-vdW": 1.54, "r²SCAN+rVV10": 1.73, "range": "0.21 eV, 13% of their mean size"}, "rev-vdW-DF2_zero_point_change_to_the_top_eV": -0.03, "rev-vdW-DF2_prefactor_at_300_°C_per_s": "8.4e+12", "log10_rate_constant_per_s": {"rev-vdW-DF2": [-3.6, -0.7, 1.4], "RPBE": [-3.0, -0.2, 1.8], "BEEF-vdW": [-3.1, -0.3, 1.7], "r²SCAN+rVV10": [-5.2, -2.0, 0.3], "range": [2.2, 1.8, 1.5]}}, "outward": {"barrier_eV": {"rev-vdW-DF2": 1.95, "RPBE": 1.86, "BEEF-vdW": 1.89, "r²SCAN+rVV10": 2.06, "range": "0.20 eV, 10% of their mean size"}, "rev-vdW-DF2_zero_point_change_to_the_top_eV": -0.04, "rev-vdW-DF2_prefactor_at_300_°C_per_s": "8.5e+12", "log10_rate_constant_per_s": {"rev-vdW-DF2": [-7.5, -3.9, -1.4], "RPBE": [-6.5, -3.1, -0.7], "BEEF-vdW": [-6.9, -3.4, -0.9], "r²SCAN+rVV10": [-8.7, -4.9, -2.2], "range": [2.2, 1.8, 1.5]}}, "top_in_rev-vdW-DF2": {"depth_Å": 2.68, "height_over_the_clean_face's_outermost_atoms_Å": -2.81, "nearest_neighbours_Å": {"Ta": [1.99, 2.02, 2.02, 2.05]}, "bader_charge_e": -1.55, "largest_move_of_a_film_atom_Å": 0.22, "strain_energy_of_the_film_without_its_guests_on_the_structures_mesh_eV": 0.81, "wavenumbers_cm-1": "567 590", "it_and_its_neighbours_Å": "N 0.00 0.00 -2.81; Ta 0.34 0.48 -4.72; Ta -1.21 1.46 -2.12; Ta 1.78 -0.66 -2.12; Ta -1.12 -1.58 -2.12"}, "minima_on_its_two_sides_in_rev-vdW-DF2": {"outer": {"is": "shallow", "depth_Å": 2.08, "eV_against_the_top_on_the_structures_mesh": -1.37}, "inner": {"is": "deep", "depth_Å": 3.14, "eV_against_the_top_on_the_structures_mesh": -1.96}}}}, "run_times": ["rev-vdW-DF2 single points on a crystal at several volumes in VASP (1 atoms): 398 s on 16 vCPUs (AMD EPYC).", "RPBE single points on a crystal at several volumes in VASP (1 atoms): 25 s on 16 vCPUs (AMD EPYC).", "BEEF-vdW single points on a crystal at several volumes in VASP (1 atoms): 386 s on 16 vCPUs (AMD EPYC).", "r²SCAN+rVV10 single points on a crystal at several volumes in VASP (1 atoms): 97 s on 16 vCPUs (AMD EPYC).", "a search with the learned potential PET-MAD, 6 runs (48 to 49 atoms): 13 to 401 s each on 16 vCPUs (AMD EPYC, Intel Xeon).", "rev-vdW-DF2 relaxation of a slab in VASP, with the learned potential PET-MAD choosing the steps, 8 runs (48 to 49 atoms): 704 to 1,094 s each on 16 vCPUs (AMD EPYC).", "rev-vdW-DF2 single point on a slab in VASP, with Bader's charges by critic2, 6 runs (48 to 49 atoms): 391 to 600 s each on 16 vCPUs (AMD EPYC, Intel Xeon).", "RPBE, BEEF-vdW and r²SCAN+rVV10 single points on a slab in VASP, 6 runs (48 to 49 atoms): 2,018 to 3,253 s each on 16 vCPUs (AMD EPYC, Intel Xeon).", "rev-vdW-DF2 test for spin in VASP (48 atoms): 1,242 s on 16 vCPUs (AMD EPYC).", "rev-vdW-DF2 test for spin, force constants of a guest, and single point without it in VASP, 5 runs (49 atoms): 1,986 to 3,469 s each on 16 vCPUs (AMD EPYC).", "rev-vdW-DF2 search for a saddle in VASP, with the learned potential PET-MAD choosing the steps, 3 runs (49 atoms): 958 to 1,726 s each on 16 vCPUs (AMD EPYC, Intel Xeon).", "rev-vdW-DF2 relaxations from a saddle's two sides in VASP, with the learned potential PET-MAD choosing the steps, 2 runs (49 atoms): 1,982 to 3,266 s each on 16 vCPUs (AMD EPYC, Intel Xeon).", "rev-vdW-DF2 relaxation of a molecule, and its single points in four functionals, in VASP, 2 runs (2 to 4 atoms): 132 to 197 s each on 16 vCPUs (AMD EPYC, Intel Xeon)."]}